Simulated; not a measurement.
{"formula": "K2SeCl2F4", "space_group": "I4/mmm", "property": "spin–orbit splittings at the band edges", "method": {"name": "r²SCAN with spin–orbit coupling", "program": "dft", "known_error": "In our tests on 11 semiconductors with no atom heavier than tellurium, r²SCAN's split-off energies were typically 5% under the measured ones (in Carrier and Wei, arXiv:cond-mat/0403409), while its gaps are usually too narrow, and its spin splittings have had only one test against measurement (Sakano et al., arXiv:1205.3005)."}, "notes": ["The bands, and so the gap, were made self-consistent with spin–orbit coupling, with no atom moved.", "The crystal has an inversion, which with time reversal keeps every level twofold, so no band's spins are split.", "Coordinates of k are in the reciprocal axes of the conventional cell.", "The remaining notes are on the crystal's structure and ground state.", "The gap of a halide in r²SCAN is typically 25 to 35% too narrow, by our tests."], "structure": {"cell": {"a": 6.47, "c": 8.569}, "sites": [["K", "4d", 0, 0.5, 0.25], ["Se", "2a", 0, 0, 0], ["Cl", "4e", 0, 0, 0.2837], ["F", "8h", 0.2109, 0.2109, 0]], "relaxed_in": "r²SCAN", "starting_structure": "a calculated one from the Alexandria database"}, "values": {"r²SCAN_gap_without_the_coupling_eV": 2.89, "r²SCAN_gap_with_the_coupling_eV": 2.88, "valence_top_at": "near k = (0.02, 0, 0.77)", "conduction_bottom_at": "zone-boundary point k = (0.5, 0, 0.5)", "valence_spin_splitting_meV": 0, "valence_spin_splitting_coefficient_α_eV_Å": 0, "conduction_spin_splitting_meV": 0, "conduction_spin_splitting_coefficient_α_eV_Å": 0}, "ground_state": {"method": "r²SCAN", "program": "dft", "energy_above_hull_meV_per_atom": 73, "magnetic_order": "none"}, "notes_on_the_results": {"notes": ["Without the coupling, neither edge is a threefold level that lies clear of the other bands, so no split-off energy is given."]}, "run_times": {"this_property": ["r²SCAN+SOC single point with band energies (9 atoms, 75 k-points, with a search for the band edges over many further k-points): 3.0 min on 16 vCPUs (Intel Xeon)."]}}